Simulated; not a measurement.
{"formula": "ThCu2Si2", "space_group": "I4/mmm", "property": "Bader charges", "method": {"name": "r²SCAN, with Bader's analysis of the density", "program": "our DFT code", "known_error": "In our tests on over 100 crystals, our DFT code's and VASP's mean charges of an element differed by 0.01 e in the median, and by about 0.3 e at most, in perchlorates, where our DFT code's match a calculation with all the electrons."}, "notes": ["A Bader charge is not an oxidation state: in a salt it's usually smaller, and in an alloy it also counts how the atoms share the space.", "Our own script averages the atoms' charges, and gives any maximum of the density on a bond between two like atoms of a non-metal or metalloid to those atoms.", "Electrons between the atoms, as in an electride, count as an atom's unless the density has a maximum there.", "The values leave out spin–orbit coupling."], "caution": "The crystal's structure or ground state is in some doubt; see the notes after the results.", "values": {"mean_charges_e": {"Th": 1.78, "Cu": -0.34, "Si": -0.56}, "mean_basin_volumes_Å3": {"Th": 21.3, "Cu": 13.7, "Si": 17.0}}, "structure": {"cell": {"a": 4.118, "c": 9.747}, "sites": [["Th", "2a", 0, 0, 0], ["Cu", "4d", 0, 0.5, 0.25], ["Si", "4e", 0, 0, 0.3773]], "relaxed_in": "r²SCAN", "starting_structure": "a calculated one from the Materials Project"}, "ground_state": {"method": "r²SCAN", "program": "our DFT code", "energy_above_hull_meV_per_atom": 0, "magnetic_order": "none"}, "notes_on_the_results": {"notes": ["The remaining notes are on the crystal's structure and ground state.", "Learned potentials relaxed some other structures of this formula and put them higher, and DFT didn't calculate them, so one may still be lower."]}, "run_times": {"this_property": ["Our DFT code, r²SCAN single point with Bader charges (5 atoms, 1,125 k-points): 11 s on 4 vCPUs (AMD EPYC)."]}}